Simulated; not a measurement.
{"formula": "VCr4Al", "space_group": "F-43m", "property": "relaxed structure and formation energy", "method": {"name": "r²SCAN", "program": "dft", "known_error": "On alloys and other crystals with few anions or none in our tests, it missed measured formation enthalpies by 0.05 eV per atom and volumes by 1.5% on average. Its competing phases and elements may have used any of our builds. Put on one zero, their energies agreed within 0.13 meV per atom in nine of ten, but about one magnetic run in fifty ended in another state."}, "notes": ["A learned potential took the relaxation's first steps, and DFT finished it. No distortion of lower symmetry was looked for, except any that an order of spins or orbitals brings, so the crystal may be unstable against one.", "The hull is built from a list of measured and predicted phases of these elements, in the same method. Most of those were relaxed by a learned potential and then loosely by DFT, which in a few left the potential's cell as it was.", "In our tests the cohesive energies of 22 transition metals missed by 0.4 eV per atom on average, and a compound carries its elements' errors in proportion.", "The states at the Fermi level are averaged over about 0.1 eV.", "The formation energy is relative to bcc V, antiferromagnetic bcc Cr and fcc Al.", "Our list of phases has no other structure of this formula, so none was compared.", "r²SCAN puts the magnetic metals Cr, Fe and Co too low in energy beside many of their compounds, so one that has been made can seem unstable, most of all where that element is among its competing phases. In our tests, the formation energies of CoSb, Co₂P, Zr₂Co, HfCo₂, FeGe, FeSi and Cr₃Si lay about 0.1 to 0.2 eV per atom above measured ones, but those of Pt's alloys with Cr or Fe (CrPt₃, FePt, FePt₃ and Fe₃Pt) lay about as far below."], "values": {"formation_energy_eV_per_atom": 0.137, "energy_above_hull_meV_per_atom": 262, "cohesive_energy_eV_per_atom": 3.57, "band_gap_eV": 0.0, "states_at_fermi_level_per_eV_per_atom": 0.42, "unenhanced_sommerfeld_coefficient_mJ_per_K2_per_mol_of_atoms": 0.98, "density_g_per_cm3": 6.39, "volume_Å3_per_atom": 12.39, "magnetic_order": "none", "dimensions_of_bonding": 3, "is_polar": false, "nearest_neighbours_Å": {"Cr–Cr": 2.35, "Cr–Al": 2.77, "V–Cr": 2.77}, "neighbours": {"V": "12 Cr at 2.77 Å and 4 Al at 2.89 Å", "Cr": "6 Cr (3 at 2.35 and 3 at 2.37 Å), 3 Al at 2.77 Å and 3 V at 2.77 Å [icosahedron]", "Al": "12 Cr at 2.77 Å and 4 V at 2.89 Å"}, "lowest_mixture_of_other_formulas": [{"formula": "Cr4Al", "space_group": "I4/m", "share_of_atoms": 0.556, "formation_energy_eV_per_atom": -0.113, "structure_is_from": "Alexandria"}, {"formula": "V3Al", "space_group": "Fm-3m", "share_of_atoms": 0.222, "formation_energy_eV_per_atom": -0.278, "structure_is_from": "our own calculations"}, {"formula": "Cr", "share_of_atoms": 0.222}], "energy_above_that_mixture_meV_per_atom": 262}, "structure": {"cell": {"a": 6.675}, "sites": [["V", "4a", 0, 0, 0], ["Cr", "16e", 0.6243, 0.6243, 0.6243], ["Al", "4c", 0.25, 0.25, 0.25]], "relaxed_in": "r²SCAN", "before_relaxation": {"source": "a calculated one from the Alexandria database", "space_group": "F-43m", "cell": {"a": 6.727}, "sites": [["V", "4a", 0, 0, 0], ["Cr", "16e", 0.6241, 0.6241, 0.6241], ["Al", "4c", 0.25, 0.25, 0.25]]}}, "notes_on_the_results": {"notes": ["No lower state came from starting with parallel or opposed spins."]}, "run_times": {"relaxation_and_ground_state": ["The learned potential PET-OMat, first guess at the structure, which DFT may not use (6 atoms): 7 s on 4 vCPUs (AMD EPYC).", "r²SCAN single point, 18 runs: from 5 s (6 atoms, 432 k-points, light settings) to 59 s (12 atoms, 216 k-points, spin-polarised, light settings) on 4 vCPUs (Intel Xeon), summing to 7.4 min.", "r²SCAN relaxation (6 atoms, 8×8×8 k-mesh, 4 steps): 12 s on 4 vCPUs (Intel Xeon).", "r²SCAN relaxation, 2 runs (6 atoms, 432 k-points, spin-polarised, 7 steps): 15 to 25 s each on 16 vCPUs.", "r²SCAN single point with band energies (6 atoms, 9×9×9 k-mesh, bands at 108 k-points): 12 s on 4 vCPUs (Intel Xeon).", "Together these used 42 vCPU-minutes."]}}